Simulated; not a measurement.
{"material": "amorphous Zr₂Al₂O₇", "defect": "H in place of O", "method": "These results are calculated by density functional theory, in the hybrid HSE06 unless a key names another functional. The film is modelled by 6 periodic cells, with no surface, which were chosen from 8 for a low energy and a wide gap. First the learned potential PET-MAD-S 1.6 quenched them from the melt at about 60 K/ps, with springs to keep hot anions from pairing. r²SCAN then aged each by keeping whichever of over 100 local disturbances lowered it, and r²SCAN+rVV10 relaxed it to zero stress. Plain r²SCAN then relaxed its atoms once more. Each site is a random O atom of a cell. The film only relaxes about the defect, and isn't melted or annealed with it, so an impurity that was there during growth may be bonded otherwise. Our plane-wave PAW DFT code relaxed each charge at fixed volume and spin, first in r²SCAN (500 eV) from distorted starts and from the neighbouring charges' structures, and then in HSE06 (450 eV) from the best of those, at Γ. Spin–orbit coupling and zero-point motion are left out. Charged cells have Kumagai and Oba's correction, and vertical levels that of Gake et al., both in our own code, with the film's dielectric constants from perturbation theory in r²SCAN, at Γ in one to three of its cells.", "known_error": "In our tests, mostly on vacancies, H and main-group guests in oxides and nitrides, a site's thermodynamic level in HSE06 moved by 0.05 eV in VASP at the same structures (root mean square), by 0.2 in a cell four times as large, and by 0.2 with 60% more starts, which moved a mean of six sites by 0.1. Most hardly moved, and a few by 1 eV or more. Those starts moved HSE06's vertical levels by 0.4 eV, and formation energies in both HSE06 and r²SCAN by 0.2, apart from two sites in Si₃N₄. Where we compared them, HSE06's gaps of such cells lay from about 1.5 eV under measured ones (SiO₂ and AlN) to about 1 over (Nb₂O₅), so whether a level near an edge is in a real film's gap isn't settled.", "check_against_measurements": "In HSE06, eleven vertical levels in amorphous oxides were 0.9 eV from measured absorption, photoemission and detrapping energies (root mean square), which misses our bar of 0.6, though an absorption also has the attraction that these leave out. The error in a change was 1.2 eV, against 2.1 for predicting none. HSE06's thermodynamic levels in two silicate glasses failed against redox potentials in melts: under 80% of pairs were in order, and changes were worse than predicting none. A melt compensates each charge and these cells don't, and the errors follow the defect's charge, by about 1 eV for each unit.", "definitions": "A level is the Fermi level at which two relaxed charges are equal in energy, whatever barrier lies between them. A vertical level keeps the atoms of its first charge, and has no attraction between electron and hole. Each method's edges are its own highest filled and lowest empty levels of the same cell with nothing added. They can be tail states, and they and the film's own traps can lie on the miscoordinated atoms that a fast quench leaves. U is the level at which a charge gains an electron less that at which it loses one. It is given only at sites where every carrier is on or beside the defect, so its mean needn't be the difference of the mean levels. A carrier counts as spread if under about half of it lies in a sphere of 15 atoms' volume. So small a cell can't hold a shallow, hydrogen-like state. A state with no unpaired electron is spin-restricted. Each method has its own state of each charge, which is the lowest that it found, except that one with a spread carrier has to be 0.7 eV lower to count, and one with a carrier trapped elsewhere 0.5 eV. Charges that weren't tried can be lower, as the film itself can trap further carriers. A bond is any contact within 0.45 Å of the covalent radii's sum that no third atom bridges at over 80°. Formation energies have the Fermi level at the method's own valence edge, and exchange atoms with H₂ molecules and O₂ molecules. They leave out what the glass itself gained, where undoing the defect shows a gain. An atom's spin or share is that in its Voronoi cell.", "charges_tried": ["+1", "0", "−1"], "site": "2 of 6", "place_angstrom": [1.94, 3.55, 8.69], "bonds_of_the_O_that_was_there_in_r2scan": "Al at 1.80, Al at 1.86, Zr at 2.08 Å", "the_host_cells_atoms_by_number_of_bonds_in_r2scan": {"Al": {"4": 7, "5": 10, "6": 3}, "O": {"2": 1, "3": 44, "4": 24, "5": 1}, "Zr": {"5": 1, "6": 4, "7": 10, "8": 5}}, "structure_before_relaxing_made_from_the_r2scan_host": {"lattice_angstrom": [[10.906, -0.056, -0.169], [-0.057, 10.584, 0.031], [-0.17, 0.031, 10.558]], "positions_angstrom": {"Al1": [3.55, 3.93, 9.39], "Al2": [6.1, 5.06, 1.66], "Al3": [6.37, 8.73, 8.16], "Al4": [2.34, 6.41, 5.36], "Al5": [7.37, 2.56, -0.12], "Al6": [3.26, 8.27, 7.89], "Al7": [9.19, 10.02, 7.3], "Al8": [7.34, 7.09, 10.39], "Al9": [6.21, 3.18, 7.43], "Al10": [3.85, 9.82, 2.45], "Al11": [1.69, 1.82, 9.35], "Al12": [5.55, 7.2, 3.31], "Al13": [10.15, 10.46, 10.35], "Al14": [8.52, 5.2, 7.94], "Al15": [10.39, 1.71, 5.35], "Al16": [9.75, 10.48, 2.83], "Al17": [2.32, 9.44, 0.17], "Al18": [3.51, 9.02, 5.2], "Al19": [0.51, 7.87, 9.12], "Al20": [1.7, 11.08, 6.83], "O21": [8.63, 7.05, 11.61], "O22": [9.28, 9.27, 5.56], "O23": [7.06, 4.76, 7.01], "O24": [3.32, 0.02, 4.25], "O25": [10.43, 8.75, 7.73], "O26": [4.67, 5.93, 2.3], "O27": [8.99, 6.41, 6.73], "O28": [6.18, 1.02, -0.25], "O29": [7.41, 1.8, 1.68], "O30": [6.36, 7.21, 7.3], "O31": [5.49, 0.22, 2.3], "O32": [6.04, 6.27, 0.26], "O33": [9.99, 4.17, 8.03], "O34": [9.24, 3.93, 2.27], "O35": [2.39, 9.46, 6.8], "O36": [4.09, 9.04, 0.71], "O37": [6.7, 1.2, 4.71], "O38": [6.93, 7.88, 4.49], "O39": [4.21, 8.38, 3.57], "O40": [0.64, 4.02, 0.69], "O41": [9.15, 10.62, 1.08], "O42": [0.5, 9.16, -0.08], "O43": [4.7, 9.33, 8.39], "O44": [0.96, 0.86, 5.25], "O45": [6.14, 3.69, 0.49], "O46": [4.06, 6.75, 8.67], "O47": [0.84, 3.34, 3.15], "O48": [7.54, 2.78, 8.6], "O49": [1.65, 8.02, 4.74], "O50": [10.92, 3.38, 5.59], "O51": [9.26, 1.2, 6.61], "O52": [9.32, 6.59, 4.29], "O53": [0.67, 1.4, 7.9], "O54": [0.88, 6.72, 7.64], "O55": [3.35, 5.02, 0.09], "O56": [2.49, 0.24, 9.57], "O57": [-0.05, 6.53, 10.08], "O58": [3.41, 3.38, 2.35], "O59": [6.54, 8.3, 1.95], "O60": [11.32, 0.77, 2.28], "O61": [11.07, 1.51, 10.19], "O62": [7.11, 5.95, 2.95], "O63": [2.27, 8.2, 9.41], "O64": [4.89, 4.11, 8.3], "O65": [5.38, 5.88, 4.95], "O66": [2.07, 9.42, 2.02], "O67": [2.35, 6.92, 1.37], "O68": [2.64, 5.55, 3.83], "O69": [3.66, 2.33, 10.12], "O70": [8.97, 2.99, 10.47], "O71": [9.2, 0.17, 8.93], "O72": [9.46, 1.5, 3.8], "O73": [3.62, 7.45, 6.23], "O74": [7.02, 8.71, 9.83], "O75": [3.27, 2.56, 4.76], "O76": [5.43, 3.31, 5.74], "O77": [3.28, 1.29, 7.22], "O78": [8.42, 4.11, 4.71], "O79": [0.2, 5.95, 2.46], "O80": [8.19, 5.76, 9.53], "O81": [10.3, 8.76, 2.85], "O82": [5.84, 3.52, 2.98], "O83": [8.05, 9.89, 3.18], "O84": [5.15, 9.82, 5.7], "O85": [5.7, 1.45, 7.48], "O86": [7.44, 9.72, 7.21], "O87": [2.92, 5.02, 6.4], "O88": [0.59, 5.84, 5.43], "O89": [3.26, 0.96, 1.84], "Zr90": [4.24, 4.26, 4.19], "Zr91": [4.08, 6.97, 0.2], "Zr92": [8.42, 7.77, 2.87], "Zr93": [4.92, 5.83, 7.11], "Zr94": [7.63, 2.58, 3.56], "Zr95": [2.12, 1.52, 3.42], "Zr96": [1.18, 7.86, 2.78], "Zr97": [10.49, 2.47, 1.46], "Zr98": [7.51, 5.91, 5.24], "Zr99": [4.69, 1.32, 5.65], "Zr100": [6.97, 10.15, 1.22], "Zr101": [7.13, 9.82, 5.18], "Zr102": [10.48, 7.59, 5.98], "Zr103": [9.57, 2.16, 8.51], "Zr104": [4.47, 0.68, 8.89], "Zr105": [0.96, 4.65, 7.22], "Zr106": [4.93, 2.12, 1.46], "Zr107": [10.36, 4.63, 3.93], "Zr108": [2.13, 4.92, 1.82], "Zr109": [9.77, 5.38, 10.95], "H110": [1.94, 3.55, 8.69]}}, "gap_in_hse06_ev": 5.45, "gap_in_r2scan_ev": 4.21, "levels": [{"charges": "+1/0", "above_valence_edge_in_hse06_ev": 4.46, "below_conduction_edge_in_hse06_ev": 0.99, "above_valence_edge_in_r2scan_ev": 3.67, "notes_on_hse06": ["Here the spin changes on the atoms beside the H, and hardly on the H itself."]}, {"charges": "0/−1", "above_valence_edge_in_hse06_ev": 4.19, "below_conduction_edge_in_hse06_ev": 1.25, "above_valence_edge_in_r2scan_ev": 3.39, "notes_on_hse06": ["Here a carrier lies mainly on the film's atoms beyond the defect's first neighbours at charge −1, in a trap that the film has anyway or that the defect made."]}, {"charges": "+1/−1", "above_valence_edge_in_hse06_ev": 4.33, "below_conduction_edge_in_hse06_ev": 1.12, "above_valence_edge_in_r2scan_ev": 3.53, "notes_on_hse06": ["Here a carrier lies mainly on the film's atoms beyond the defect's first neighbours at charge −1, in a trap that the film has anyway or that the defect made."]}], "vertical_levels": [{"from_charge": "0", "to_charge": "+1", "above_valence_edge_in_hse06_ev": 3.22, "below_conduction_edge_in_hse06_ev": 2.22}], "states_in_hse06": [{"charge": "+1", "unpaired_electrons": 0, "lowest_of_the_charges_tried_at_fermi_levels": "below 4.33 eV", "formation_energy_in_hse06_ev": 1.3, "formation_energy_in_r2scan_ev": 2.27, "correction_included_in_hse06_ev": 0.05, "bonds_of_the_added_H": "Al at 1.75, Zr at 2.07 Å", "unpaired_electrons_tried_in_either_method": [0], "starts": {"HSE06": 1, "r²SCAN": 12}, "largest_force_ev_per_angstrom": 0.027, "relaxed_positions_of_atoms_that_moved_over_0.15_angstrom": {"Al1": [4.34, 4.03, 9.87], "Al4": [2.18, 6.35, 5.55], "Al6": [2.95, 8.12, 7.82], "Al11": [1.8, 1.99, 9.43], "Al15": [10.35, 1.53, 5.27], "Al17": [2.34, 9.57, 0.25], "Al18": [3.67, 9.06, 5.28], "Al19": [0.55, 8.03, 9.12], "O26": [4.64, 5.85, 2.5], "O45": [5.96, 3.67, 0.4], "O49": [1.31, 7.81, 4.79], "O50": [10.95, 3.18, 5.39], "O53": [0.91, 1.85, 7.78], "O54": [1.27, 7.26, 7.5], "O57": [-0.08, 6.61, 9.9], "O63": [2.31, 8.29, 9.54], "O64": [5.04, 4.17, 8.31], "O68": [2.53, 5.48, 3.96], "O87": [2.85, 4.91, 6.51], "O88": [0.46, 5.63, 5.78], "Zr91": [3.98, 7.07, 0.13], "Zr105": [1.04, 4.09, 7.08], "H110": [1.76, 3.68, 8.98]}}, {"charge": "0", "unpaired_electrons": 1, "carriers": "on or beside the defect", "formation_energy_in_hse06_ev": 5.76, "formation_energy_in_r2scan_ev": 5.94, "bonds_of_the_added_H": "Al at 1.72, Zr at 2.08 Å", "atoms_with_most_spin": [{"atom": "Zr105", "spin": 0.55, "from_the_added_atom_angstrom": 2.1, "bonds": "O at 2.01, H at 2.08, O at 2.16, O at 2.19, O at 2.29, O at 2.54 Å"}, {"atom": "Zr103", "spin": 0.17, "from_the_added_atom_angstrom": 3.3, "bonds": "O at 2.07, O at 2.10, O at 2.16, O at 2.18, O at 2.28, O at 2.30, O at 2.36 Å"}], "other_minima": [{"uncorrected_energy_over_this_in_hse06_ev": 0.06, "unpaired_electrons": 1, "carriers": "some trapped elsewhere in the film"}], "unpaired_electrons_tried_in_either_method": [1], "starts": {"HSE06": 2, "r²SCAN": 19}, "largest_force_ev_per_angstrom": 0.026, "relaxed_positions_of_atoms_that_moved_over_0.15_angstrom": {"Al1": [4.31, 3.98, 9.88], "Al2": [5.96, 5.06, 1.76], "Al4": [2.15, 6.35, 5.56], "Al6": [2.97, 8.13, 7.79], "Al8": [7.22, 7.18, 10.61], "Al11": [1.81, 1.92, 9.42], "Al12": [5.43, 6.99, 3.57], "Al14": [8.49, 5.34, 8.0], "Al15": [10.35, 1.55, 5.27], "Al18": [3.66, 9.06, 5.25], "O26": [4.53, 5.74, 2.55], "O27": [8.95, 6.55, 6.8], "O32": [5.87, 6.26, 0.36], "O34": [9.22, 3.8, 2.4], "O45": [5.94, 3.68, 0.41], "O49": [1.31, 7.83, 4.78], "O50": [10.84, 3.22, 5.47], "O53": [0.87, 1.67, 7.83], "O54": [1.28, 7.25, 7.48], "O57": [-0.11, 6.58, 9.87], "O59": [6.84, 8.29, 1.59], "O68": [2.48, 5.48, 3.96], "O80": [8.07, 5.82, 9.61], "O88": [0.44, 5.68, 5.76], "Zr91": [3.92, 7.03, 0.1], "Zr105": [0.93, 4.12, 7.17], "H110": [1.77, 3.58, 8.99]}}, {"charge": "−1", "unpaired_electrons": 0, "carriers": "some trapped elsewhere in the film", "lowest_of_the_charges_tried_at_fermi_levels": "above 4.33 eV", "formation_energy_in_hse06_ev": 9.95, "formation_energy_in_r2scan_ev": 9.32, "correction_included_in_hse06_ev": 0.22, "bonds_of_the_added_H": "Al at 1.85, Zr at 2.02 Å", "trapped_pairs": [{"what": "a pair of electrons", "mainly_on": [{"atom": "Zr106", "share": 0.25, "from_the_added_atom_angstrom": 5.3, "bonds": "O at 2.02, O at 2.12, O at 2.15, O at 2.17, O at 2.29, O at 2.39 Å"}, {"atom": "Zr99", "share": 0.18, "from_the_added_atom_angstrom": 4.9, "bonds": "O at 2.10, O at 2.10, O at 2.13, O at 2.13, O at 2.14, O at 2.21, O at 2.67 Å"}, {"atom": "Zr90", "share": 0.14, "from_the_added_atom_angstrom": 4.9, "bonds": "O at 2.06, O at 2.16, O at 2.17, O at 2.18, O at 2.20, O at 2.27, O at 2.49, O at 2.77 Å"}]}], "other_minima": [{"uncorrected_energy_over_this_in_hse06_ev": 0.48, "unpaired_electrons": 2}, {"uncorrected_energy_over_this_in_hse06_ev": 0.8, "unpaired_electrons": 0, "carriers": "on or beside the defect"}, {"uncorrected_energy_over_this_in_hse06_ev": 0.84, "unpaired_electrons": 2}], "unpaired_electrons_tried_in_either_method": [0, 2], "starts": {"HSE06": 5, "r²SCAN": 29}, "largest_force_ev_per_angstrom": 0.019, "relaxed_positions_of_atoms_that_moved_over_0.15_angstrom": {"Al1": [4.28, 3.87, 9.97], "Al2": [5.99, 5.12, 1.81], "Al3": [6.32, 8.64, 8.01], "Al4": [2.17, 6.43, 5.61], "Al5": [7.26, 2.51, -0.02], "Al6": [3.06, 8.13, 7.84], "Al8": [7.28, 7.12, 10.52], "Al10": [3.89, 9.7, 2.34], "Al11": [1.82, 1.84, 9.24], "Al12": [5.36, 7.07, 3.6], "Al15": [10.25, 1.47, 5.3], "Al18": [3.66, 9.12, 5.35], "Al20": [1.91, 11.11, 6.51], "O21": [8.7, 6.9, 11.63], "O24": [3.18, 0.23, 4.74], "O26": [4.56, 6.02, 2.37], "O28": [6.27, 0.92, -0.34], "O29": [7.24, 1.84, 1.76], "O30": [6.35, 7.16, 7.06], "O31": [5.56, -0.02, 2.37], "O34": [9.24, 3.75, 2.4], "O38": [6.84, 7.97, 4.41], "O41": [9.21, 10.76, 1.04], "O44": [0.81, 0.67, 5.13], "O45": [5.84, 3.58, 0.57], "O49": [1.27, 7.84, 4.8], "O50": [10.71, 3.14, 5.35], "O53": [0.98, 1.7, 7.59], "O54": [1.31, 7.25, 7.41], "O57": [-0.08, 6.55, 9.8], "O58": [3.36, 3.37, 2.51], "O59": [6.9, 8.29, 1.49], "O61": [11.1, 1.58, 10.01], "O64": [5.04, 4.16, 8.45], "O68": [2.52, 5.59, 3.95], "O69": [3.51, 2.32, 9.86], "O72": [9.35, 1.34, 3.78], "O74": [7.08, 8.56, 9.58], "O75": [2.57, 2.84, 5.23], "O76": [5.22, 3.39, 5.93], "O78": [8.39, 4.26, 4.74], "O81": [10.3, 8.76, 2.68], "O82": [5.93, 3.72, 3.11], "O84": [5.27, 9.9, 5.62], "O88": [0.56, 5.51, 5.75], "O89": [3.33, 0.87, 2.12], "Zr90": [4.1, 4.16, 4.38], "Zr94": [7.76, 2.73, 3.57], "Zr95": [2.09, 1.62, 3.57], "Zr98": [7.51, 6.06, 5.34], "Zr101": [7.21, 9.92, 5.07], "Zr103": [9.44, 2.23, 8.55], "Zr105": [1.36, 3.76, 6.71], "Zr106": [4.99, 2.01, 2.17], "Zr109": [9.83, 5.45, 10.78], "H110": [1.74, 3.61, 8.69]}}]}